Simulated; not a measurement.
{"property": "formation energy and charge levels of a defect in a 2D semiconductor or insulator", "host": "monolayer MoTe₂ (2H)", "formula": "MoTe2", "defect": "Mg on a site of Mo", "symbol": "Mg_Mo", "series": ["Atoms on a site of Mo, in monolayer MoTe₂, with what is put in changing", "Monolayers with Mg on the site of a cation, with the host changing"], "method": "Plane-wave PAW DFT in our DFT code, on a free-standing monolayer that repeats only in its plane, with no symmetry and no vibrations. r²SCAN+rVV10 made 73 rough relaxations in a cell of 36 sites at one k-point, from different sites, remade bonds, random moves and net spins, and from the lowest neutral shapes among 120 relaxations in the learned potential PET-MAD and in another. r²SCAN+rVV10 relaxed the lowest few at each charge in the main cell of 108 sites at Γ, and HSE06, which has no dispersion here, relaxed the lowest few of those, and each charge's shape at the next. r²SCAN+rVV10 also tried HSE06's lowest. rev-vdW-DF2 relaxed only r²SCAN+rVV10's lowest, or failing that HSE06's. Each of these three functionals has its own lattice, which is held. Forces were brought under 0.025 eV/Å. The charges from −2 to +2 were tried. The screened hybrid is a single point on HSE06's structure. It is r²SCAN with a share of exact exchange that follows the sheet's calculated screening, from 5% at short range to 100% at long range. Spin–orbit coupling is only in the values that name it, which are single points with any moment along the normal. Each listed charge's lowest state in the main cell was tested by our DFT code's search for lower electronic states. A charged cell is corrected to a lone defect by our own form of the dielectric-slab correction (after Komsa and others, Phys. Rev. X 4, 031044), with r²SCAN+rVV10's static polarisabilities and the far atoms' potentials.", "lab_check_and_known_error": "This kind missed its lab check for levels, sites and ionisation energies, and passed it for the type of doping. The levels were measured by tunnelling in Mo and W dichalcogenides on substrates, while these sheets are free, and are themselves uncertain by 0.1 to 0.35 eV. With spin–orbit shifts added, HSE06's one-electron levels missed 21 measured depths by 0.30 eV on average (14% of the gap, against a mark of 10%), mostly by being shallower, and ordered 87% of clearly different pairs rightly. Its charge transition levels missed 12 by 0.29 eV (15%), the screened hybrid's by 0.27 (14%), and both ordered only 55% rightly. HSE06 had the measured type of doping in 24 of 26 cases, and the site, shape or spin in 10 of 14, some of them measured on thicker crystals, and two hosts' ionisation energies missed by 3% on average. Before doubtful measurements were set aside those were 25 of 29, 10 of 15 and, for three hosts, 6%. No formation energy was checked against a measurement. In r²SCAN+rVV10, and mostly in Mo and W dichalcogenides, a cell about twice as large moved formation energies and levels by 0.02 eV on average (under 1% of the mean energy or gap), though a shallow carrier's can move by 0.2. In that functional VASP repeated 49 formation energies to 0.02 eV on average (0.7% of their mean size), and 99 levels to under 0.01 eV (0.3% of the gap). In 59 cases from across this kind, a search with three times the starts found an HSE06 state that was over 0.1 eV lower (4% of a typical gap) at 10 of 195 charges, by up to 0.85 eV, though at none in a Mo or W dichalcogenide.", "definitions": "A defect counts as named while its guests stay near their sites and no other atom leaves its own by most of a bond. Other defects of the same atoms, such as swaps, weren't searched in full. Charge transition levels are thermodynamic, between the lowest shapes and spins found at each charge, and include the weakly screened energy of charging a sheet in vacuum. Of the band gaps, only the screened hybrid's and G₀W₀'s have that energy too, so a level just beyond another method's edge (a negative depth) can be inside a free sheet's gap. The screened hybrid's depths can be a few tenths of an eV too large, as its gap is mostly wider than G₀W₀'s and lacks spin–orbit coupling. A substrate or a dielectric would narrow the gap, and make donors and acceptors shallower. A carrier spreads over the cell if its mean weight on the outer half of the atoms is over 60% of that on all. A charge that is only such a carrier isn't counted, and a method that doesn't hold a charge has no value for its levels. A defect that is positive at mid-gap acts as a donor, and one that is negative as an acceptor, while a neutral one may still be a deep trap. There two charges are given where a level lies within 0.1 eV, and a neutral defect's spread carrier counts as given up. The screening length is 2π times the in-plane polarisability. One-electron levels are Kohn–Sham eigenvalues above that method's valence band, aligned by the far atoms with no charge correction. They're among the ten bands on either side of the last filled one, less those that spread over the cell. Without spin or spin–orbit coupling each holds two electrons. HSE06's solid reservoirs have r²SCAN+rVV10's cells, which are scaled to its own minimum unless they hold layers, chains or molecules. In a limit that is rich in one of the host's elements, the monolayer sets the other's, and no further compound is considered. A method in which the monolayer is unstable against its elements has no such limits. Heights count from the bent sheet, and nearest atoms are in Å from the defect's middle, with z along the normal. Moments are Hirshfeld's. A small v is a vacancy.", "notes": ["Mg_Mo(+1) is counted, in r²SCAN+rVV10 and the runs that start from it, with a net spin of 1 μB (but nearer 3 with spin–orbit coupling, where it's free).", "Mg_Mo(+1) has another spin within 0.05 eV in HSE06, so its spin is undecided.", "Mg_Mo(+1) ended with other moments in r²SCAN+rVV10 with spin–orbit coupling than it started with.", "Mg_Mo(0) has another spin within 0.05 eV in HSE06, so its spin is undecided.", "Mg_Mo(-2) has another spin within 0.05 eV in HSE06, so its spin is undecided.", "Mg_Mo(-2) has opposed moments in HSE06, which favours them, so it may be a broken-symmetry stand-in for the true spin state. Its largest moment is 0.8 μB there, and 0.6 in r²SCAN+rVV10.", "In HSE06 the level to the charge +2 lies well inside the valence band, and isn't listed.", "In HSE06 and the screened hybrid the charge -2 is stable over less than 0.15 eV, which is within the method's error."], "host_values": {"lattice_constants_Å": {"HSE06": [3.512], "r²SCAN+rVV10": [3.54], "rev-vdW-DF2": [3.538]}, "bonds_in_HSE06_Å": {"Mo–Te": [2.7]}, "band_gap_eV": {"HSE06": 1.57, "screened hybrid": 1.9, "r²SCAN+rVV10": 1.17, "rev-vdW-DF2": 1.11, "r²SCAN+rVV10 with spin–orbit coupling": 1.04, "G₀W₀ from r²SCAN, on HSE06's structure": 1.67}, "valence_band_from_the_vacuum_eV": {"HSE06": -5.22, "screened hybrid": -5.4, "r²SCAN+rVV10": -5.08, "rev-vdW-DF2": -5.08, "r²SCAN+rVV10 with spin–orbit coupling": -4.95}, "static_screening_length_in_r²SCAN+rVV10_Å": 67.6, "carriers_trapped_by_the_perfect_sheet": {"about": "In the same cells and methods, the sheet with no defect was searched for a pair of holes or of electrons that traps itself, from joined atoms and broken bonds, and in HSE06 for a single carrier, from a few distortions. A positive depth means that they are lower trapped than in the band, and a negative one that the state is metastable. No barrier to trapping was calculated, and none of this was checked against a measurement.", "states": [{"carriers": "an electron", "structure_in_HSE06": "No bond is made or broken. The largest moment is 0.78 μB, on Mo.", "transition": "(0/-1)", "below_the_conduction_band_eV": {"HSE06": -0.06, "screened hybrid": 0.02}}, {"carriers": "two electrons", "structure_in_HSE06": "No bond is made or broken. The largest moment is 0.80 μB, on Mo.", "transition": "(0/-2)", "below_the_conduction_band_eV": {"HSE06": -0.33, "screened hybrid": -0.24}}]}, "formation_energy_eV_per_formula_unit": {"HSE06": -1.0, "r²SCAN+rVV10": -0.66, "rev-vdW-DF2": -0.53}}, "formation_energy_when_neutral_eV": {"from hcp Mg and bcc Mo": {"HSE06": 2.31, "r²SCAN+rVV10": 2.03, "rev-vdW-DF2": 2.21}, "on the two limits": "They are lower bounds, since a guest's own compounds with the host's elements may form first, which can raise them by several eV.", "Mo-rich, with Mg from hcp Mg": {"HSE06": 2.31, "r²SCAN+rVV10": 2.03, "rev-vdW-DF2": 2.21}, "Te-rich, with Mg from hcp Mg": {"HSE06": 1.31, "r²SCAN+rVV10": 1.37, "rev-vdW-DF2": 1.67}}, "charge_with_the_Fermi_level_at_mid_gap": {"HSE06": "-1", "screened hybrid": "-1", "r²SCAN+rVV10": "-1", "rev-vdW-DF2": "0 or -1"}, "charges_stable_within_the_gap": {"HSE06": [0, -1, -2], "screened hybrid": [1, 0, -1, -2]}, "charge_transition_levels": [{"transition": "(+1/0)", "caution": "Some of these results are doubtful; see the notes after them.", "from_the_vacuum_eV": {"HSE06": -5.26, "screened hybrid": -5.22, "r²SCAN+rVV10": -5.22, "rev-vdW-DF2": -5.17, "r²SCAN+rVV10 with spin–orbit coupling": -5.17}, "above_the_valence_band_eV": {"HSE06": -0.04, "screened hybrid": 0.18, "r²SCAN+rVV10": -0.15, "rev-vdW-DF2": -0.09, "r²SCAN+rVV10 with spin–orbit coupling": -0.23}, "below_the_conduction_band_eV": {"HSE06": 1.61, "screened hybrid": 1.72, "r²SCAN+rVV10": 1.32, "rev-vdW-DF2": 1.19, "r²SCAN+rVV10 with spin–orbit coupling": 1.27}, "notes_on_the_results": {"caution": ["At the charge +1, r²SCAN+rVV10 has another shape or spin than HSE06, and rev-vdW-DF2 starts from that."]}}, {"transition": "(0/-1)", "from_the_vacuum_eV": {"HSE06": -4.58, "screened hybrid": -4.57, "r²SCAN+rVV10": -4.59, "rev-vdW-DF2": -4.6, "r²SCAN+rVV10 with spin–orbit coupling": -4.57}, "above_the_valence_band_eV": {"HSE06": 0.64, "screened hybrid": 0.83, "r²SCAN+rVV10": 0.48, "rev-vdW-DF2": 0.48, "r²SCAN+rVV10 with spin–orbit coupling": 0.37}, "below_the_conduction_band_eV": {"HSE06": 0.93, "screened hybrid": 1.07, "r²SCAN+rVV10": 0.69, "rev-vdW-DF2": 0.62, "r²SCAN+rVV10 with spin–orbit coupling": 0.66}}, {"transition": "(-1/-2)", "from_the_vacuum_eV": {"HSE06": -3.73, "screened hybrid": -3.67, "r²SCAN+rVV10": -3.71, "rev-vdW-DF2": -3.79, "r²SCAN+rVV10 with spin–orbit coupling": -3.69}, "above_the_valence_band_eV": {"HSE06": 1.48, "screened hybrid": 1.72, "r²SCAN+rVV10": 1.37, "rev-vdW-DF2": 1.29, "r²SCAN+rVV10 with spin–orbit coupling": 1.25}, "below_the_conduction_band_eV": {"HSE06": 0.09, "screened hybrid": 0.18, "r²SCAN+rVV10": -0.19, "rev-vdW-DF2": -0.18, "r²SCAN+rVV10 with spin–orbit coupling": -0.22}, "notes_on_the_results": {"caution": ["In HSE06 and the screened hybrid the perfect sheet's own level for trapped electrons is deeper than this one or within 0.2 eV of it, so in this step the defect holds them little better, if at all."]}}], "agreement_of_the_methods": "HSE06, r²SCAN+rVV10 and rev-vdW-DF2 agree on the sign of the formation energy from the elements, and span 0.28 eV, or 12% of the largest. HSE06, screened hybrid, r²SCAN+rVV10 and rev-vdW-DF2 agree on its charge at mid-gap, though a level lies close to there. From the vacuum, the 4 functionals' (+1/0) levels span 0.09 eV, or 6% of HSE06's gap. From the vacuum, the 4 functionals' (0/-1) levels span 0.03 eV, or 2% of HSE06's gap. From the vacuum, the 4 functionals' (-1/-2) levels span 0.12 eV, or 8% of HSE06's gap.", "states": [{"charge": 1, "method": "HSE06", "net_spin_μB": 3, "structure": "One Mg lies 0.25 Å sideways from a site of Mo, with 6 Te at 2.81 (×4) and 2.90 (×2) Å and 2 Mo at 3.45 Å.", "largest_moments_μB": ["Mo 0.53", "Mo 0.53", "Mo 0.47", "Mo 0.47", "Te 0.34", "Te 0.34", "Mo 0.15"], "Bader_charges_e": ["Mg +1.60"], "one_electron_levels_in_the_gap_eV": {"HSE06": ["0.52: up, empty, 67% on Mo, 30% on Te", "1.15: up, empty, 74% on Mo, 26% on Te", "1.54: up, empty, 59% on Mo, 40% on Te", "0.56: down, empty, 82% on Te, 13% on Mo", "0.62: down, empty, 64% on Mo, 33% on Te", "0.89: down, empty, 70% on Mo, 28% on Te", "1.06: down, empty, 70% on Mo, 27% on Te"], "r²SCAN+rVV10 with spin–orbit coupling": ["0.06: empty", "0.16: empty", "0.43: empty", "0.49 (×2): empty", "0.73: empty"]}, "charge_correction_eV": 0.63, "nearest_atoms": ["Mg 0.00 0.00 0.00", "Te 2.03 -1.17 1.71", "Te 2.03 -1.17 -1.71", "Te 0.28 2.12 -1.82", "Te 0.28 2.12 1.82", "Te -1.70 -1.30 -1.82", "Te -1.69 -1.30 1.82", "Mo -3.44 -0.25 0.00", "Mo -1.50 3.10 0.00", "Mo 3.89 -0.12 0.00", "Mo 2.05 -3.31 0.00", "Mo -1.64 -3.33 0.00", "Mo 2.07 3.09 0.00", "Te -3.22 1.86 -1.74", "Te -3.22 1.86 1.74"], "next_states_found": [{"higher_by_eV": {"HSE06": 0.01}, "net_spin_μB": 1, "structure": "One Mg lies 0.27 Å sideways from a site of Mo, with 6 Te at 2.79 (×2), 2.82 (×2) and 2.91 (×2) Å and 2 Mo at 3.42 and 3.45 Å. Its moments are opposed (a broken-symmetry state), so this isn't a true gap between multiplets."}, {"higher_by_eV": {"HSE06": 0.05}, "net_spin_μB": 5, "structure": "One Mg lies on a site of Mo, with 6 Te at 2.82 Å."}]}, {"charge": 0, "method": "HSE06", "net_spin_μB": 4, "structure": "One Mg lies 0.27 Å sideways from a site of Mo, with 6 Te at 2.79 (×4) and 2.92 (×2) Å and 2 Mo at 3.41 Å.", "largest_moments_μB": ["Mo 0.60", "Mo 0.60", "Mo 0.52", "Mo 0.52", "Mo 0.45", "Mo 0.45", "Te 0.34"], "Bader_charges_e": ["Mg +1.60"], "one_electron_levels_in_the_gap_eV": {"HSE06": ["1.04: up, empty, 74% on Mo, 25% on Te", "1.50: up, empty, 58% on Mo, 41% on Te", "1.54: up, empty, 58% on Mo, 41% on Te", "0.00: down, filled, 77% on Te, 18% on Mo, 5% on Mg", "0.65: down, empty, 82% on Te, 13% on Mo", "1.04: down, empty, 66% on Mo, 31% on Te", "1.08: down, empty, 68% on Mo, 30% on Te", "1.14: down, empty, 71% on Mo, 26% on Te"], "r²SCAN+rVV10 with spin–orbit coupling": ["0.22: empty", "0.53: empty", "0.59 (×2): empty", "0.68: empty"]}, "nearest_atoms": ["Mg 0.00 0.00 -0.01", "Te 0.00 2.38 1.69", "Te 0.00 2.38 -1.69", "Te -1.95 -0.80 -1.84", "Te 1.95 -0.80 -1.84", "Te -1.95 -0.80 1.83", "Te 1.95 -0.80 1.83", "Mo -1.88 -2.84 0.00", "Mo 1.88 -2.84 0.00", "Mo 3.69 0.23 0.00", "Mo -3.69 0.23 0.00", "Mo 1.82 3.48 0.00", "Mo -1.83 3.49 0.00", "Te 0.00 -3.74 -1.75", "Te 0.00 -3.74 1.75"], "next_states_found": [{"higher_by_eV": {"HSE06": 0.04}, "net_spin_μB": 2, "structure": "One Mg lies 0.27 Å sideways from a site of Mo, with 6 Te at 2.79 (×4) and 2.92 (×2) Å and 2 Mo at 3.41 Å. Its moments are opposed (a broken-symmetry state), so this isn't a true gap between multiplets."}, {"higher_by_eV": {"HSE06": 0.09}, "net_spin_μB": 2, "structure": "One Mg lies on a site of Mo, with 6 Te at 2.84 (×3) and 2.86 (×3) Å."}]}, {"charge": -1, "method": "HSE06", "net_spin_μB": 3, "structure": "One Mg lies on a site of Mo, with 6 Te at 2.85 Å.", "largest_moments_μB": ["Mo 0.54", "Mo 0.54", "Mo 0.54", "Mo 0.54", "Mo 0.54", "Mo 0.54", "Mo 0.14"], "Bader_charges_e": ["Mg +1.62"], "one_electron_levels_in_the_gap_eV": {"HSE06": ["0.11 (×3): up, filled, 51% on Mo, 46% on Te", "0.13: up, filled, 79% on Te, 16% on Mo, 5% on Mg", "1.07: up, empty, 74% on Mo, 25% on Te", "0.18 (×2): down, filled, 79% on Te, 16% on Mo, 5% on Mg", "1.17 (×2): down, empty, 68% on Mo, 30% on Te", "1.26: down, empty, 71% on Mo, 27% on Te"], "r²SCAN+rVV10 with spin–orbit coupling": ["0.03 (×2): filled", "0.07 (×2): filled", "0.10: filled", "0.63: empty", "0.67: empty", "0.71 (×2): empty"]}, "charge_correction_eV": 0.67, "nearest_atoms": ["Mg 0.00 0.00 0.00", "Te 0.00 2.19 1.82", "Te 0.00 2.19 -1.82", "Te 1.90 -1.09 1.82", "Te -1.90 -1.09 1.82", "Te 1.90 -1.09 -1.82", "Te -1.90 -1.09 -1.82", "Mo 1.88 -3.14 0.00", "Mo -1.88 -3.14 0.00", "Mo -1.78 3.20 0.00", "Mo 1.78 3.20 0.00", "Mo -3.66 -0.06 0.00", "Mo 3.66 -0.06 0.00"], "next_states_found": [{"higher_by_eV": {"HSE06": 0.06}, "net_spin_μB": 1, "structure": "One Mg lies on a site of Mo, with 6 Te at 2.85 Å. Its moments are opposed (a broken-symmetry state), so this isn't a true gap between multiplets."}, {"higher_by_eV": {"HSE06": 0.29}, "net_spin_μB": 5, "structure": "One Mg lies 0.31 Å sideways from a site of Mo, with 6 Te at 2.79 (×4) and 2.95 (×2) Å and 2 Mo at 3.42 Å."}]}, {"charge": -2, "method": "HSE06", "net_spin_μB": 2, "structure": "One Mg lies on a site of Mo, with 6 Te at 2.84 Å.", "largest_moments_μB": ["Mo -0.75", "Mo 0.74", "Mo 0.70", "Mo 0.65", "Mo 0.64", "Mo 0.30", "Mo -0.14"], "Bader_charges_e": ["Mg +1.62"], "one_electron_levels_in_the_gap_eV": {"HSE06": ["0.08: up, filled, 71% on Mo, 27% on Te", "0.13: up, filled, 67% on Mo, 31% on Te", "0.19: up, filled, 79% on Te, 16% on Mo, 5% on Mg", "0.26 (×2): up, filled, 55% on Te, 42% on Mo", "1.27: up, empty, 64% on Mo, 34% on Te", "0.22 (×2): down, filled, 79% on Te, 16% on Mo, 5% on Mg", "0.31: down, filled, 65% on Mo, 34% on Te", "1.20: down, empty, 67% on Mo, 30% on Te", "1.40: down, empty, 68% on Mo, 31% on Te"], "r²SCAN+rVV10 with spin–orbit coupling": ["0.03: filled", "0.11 (×3): filled", "0.14 (×2): filled", "0.26: filled", "0.31: filled", "0.71: empty", "0.84: empty", "0.90: empty"]}, "charge_correction_eV": 2.66, "nearest_atoms": ["Mg 0.00 0.00 -0.01", "Te 1.89 -1.09 1.81", "Te 0.01 2.18 1.81", "Te 1.89 -1.09 -1.82", "Te 0.01 2.19 -1.82", "Te -1.90 -1.11 1.81", "Te -1.90 -1.11 -1.82", "Mo -1.75 3.20 0.00", "Mo 3.66 -0.04 0.00", "Mo -3.67 -0.07 0.00", "Mo 1.80 3.21 0.00", "Mo 1.95 -3.13 0.00", "Mo -1.96 -3.16 0.00"], "next_states_found": [{"higher_by_eV": {"HSE06": 0.02}, "net_spin_μB": 4, "structure": "One Mg lies on a site of Mo, with 6 Te at 2.85 Å."}, {"higher_by_eV": {"HSE06": 0.06}, "net_spin_μB": 0, "structure": "One Mg lies 0.05 Å sideways from a site of Mo, with 6 Te at 2.84 Å. Its moments are opposed (a broken-symmetry state), so this isn't a true gap between multiplets."}]}], "run_times": ["r²SCAN+rVV10 single point in our DFT code (36 atoms): 14 s on 4 vCPUs (AMD EPYC).", "r²SCAN+rVV10 rough relaxations of the search, up to eight in turn, in our DFT code, 25 runs (36 atoms): 24 to 868 s each on 4 vCPUs (AMD EPYC, Intel Xeon).", "relaxations with a learned potential, and not DFT (36 atoms): 9 s on one shared H100.", "relaxations with the learned potential PET-MAD, and not DFT (36 atoms): 47 s on 16 vCPUs (Intel Xeon).", "r²SCAN+rVV10 single point in our DFT code, 7 runs (108 atoms): 43 to 128 s each on 16 vCPUs (AMD EPYC).", "r²SCAN+rVV10 relaxation in our DFT code, 15 runs (108 atoms): 61 to 257 s each on 16 vCPUs (AMD EPYC, Intel Xeon).", "HSE06 single point in our DFT code (108 atoms): 14 s on one H100.", "HSE06 relaxation in our DFT code, 17 runs (108 atoms): 19 to 36 s each on one H200.", "HSE06 relaxation in our DFT code, 2 runs (108 atoms): 1,117 to 2,364 s each on 16 vCPUs (AMD EPYC, Intel Xeon).", "HSE06 relaxation in our DFT code, 2 runs (108 atoms): 21 to 23 s each on one H100.", "HSE06 search for a lower electronic state in our DFT code, 2 runs (108 atoms): 64 to 68 s each on one H100.", "r²SCAN+rVV10 search for a lower electronic state in our DFT code, 10 runs (108 atoms): 240 to 5,047 s each on 16 vCPUs (AMD EPYC, Intel Xeon).", "screened hybrid single point in our DFT code (108 atoms): 31 s on one H200.", "screened hybrid single point with a search for a lower electronic state in our DFT code (108 atoms): 183 s on one H100.", "rev-vdW-DF2 single point in our DFT code (108 atoms): 26 s on 16 vCPUs (AMD EPYC).", "rev-vdW-DF2 relaxation with a search for a lower electronic state in our DFT code, 5 runs (108 atoms): 155 to 956 s each on 16 vCPUs (AMD EPYC, Intel Xeon).", "r²SCAN+rVV10 spin–orbit single point in our DFT code (108 atoms): 15 s on one H200.", "r²SCAN+rVV10 spin–orbit single point with a search for a lower electronic state in our DFT code (108 atoms): 71 s on one H100.", "HSE06 search for a lower electronic state in our DFT code, 2 runs (108 atoms): 1,209 to 1,917 s each on 32 vCPUs (Intel Xeon).", "screened hybrid single point with a search for a lower electronic state in our DFT code, 4 runs (108 atoms): 140 to 155 s each on one H200.", "r²SCAN+rVV10 spin–orbit single point with a search for a lower electronic state in our DFT code, 4 runs (108 atoms): 55 to 106 s each on one H200.", "HSE06 search for a lower electronic state in our DFT code, 3 runs (108 atoms): 51 to 59 s each on one H200."]}